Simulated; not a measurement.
{"formula": "BaCu2Au3", "space_group": "P6/mmm", "property": "relaxed structure and formation energy", "method": {"name": "r²SCAN", "program": "our DFT code", "known_error": "On alloys and other crystals with few anions or none in our tests, it missed measured formation enthalpies by 0.05 eV per atom and volumes by 1.5% on average. Its competing phases and elements may have used any of our builds. Put on one zero, their energies agreed within 0.13 meV per atom in nine of ten, but about one magnetic run in fifty ended in another state."}, "notes": ["A learned potential took the relaxation's first steps, and DFT finished it. No distortion of lower symmetry was looked for, except any that an order of spins or orbitals brings, so the crystal may be unstable against one.", "The values with spin–orbit coupling rest on a further run, with no atom moved. All the others leave it out. In our tests on six compounds, our DFT code and VASP differed by 0.01 eV per atom on average in the coupling's effect on the formation energy.", "The hull is built from a list of measured and predicted phases of these elements, in the same method. Most of those were relaxed by a learned potential and then loosely by DFT, which in a few left the potential's cell as it was.", "In our tests the cohesive energies of 22 transition metals missed by 0.4 eV per atom on average, and a compound carries its elements' errors in proportion.", "The states at the Fermi level are averaged over about 0.1 eV.", "The formation energy is relative to bcc Ba, fcc Cu and fcc Au.", "Our list of phases has no other structure of this formula, so none was compared."], "structure": {"cell": {"a": 5.839, "c": 4.065}, "sites": [["Ba", "1a", 0, 0, 0], ["Cu", "2c", "1/3", "2/3", 0], ["Au", "3g", 0.5, 0, 0.5]], "relaxed_in": "r²SCAN", "before_relaxation": {"source": "a calculated one from the Alexandria database", "space_group": "P6/mmm", "cell": {"a": 5.932, "c": 4.108}, "sites": [["Ba", "1a", 0, 0, 0], ["Cu", "2c", "1/3", "2/3", 0], ["Au", "3g", 0.5, 0, 0.5]]}}, "values": {"formation_energy_eV_per_atom": -0.36, "energy_above_hull_meV_per_atom": 75, "cohesive_energy_eV_per_atom": 3.71, "band_gap_eV": 0.0, "states_at_fermi_level_per_eV_per_atom": 0.44, "unenhanced_sommerfeld_coefficient_mJ_per_K2_per_mol_of_atoms": 1.04, "density_g_per_cm3": 11.83, "volume_Å3_per_atom": 20.0, "magnetic_order": "none", "formation_energy_with_spin_orbit_eV_per_atom": -0.372, "band_gap_with_spin_orbit_eV": 0.0, "states_at_fermi_level_with_spin_orbit_per_eV_per_atom": 0.39, "dimensions_of_bonding": 3, "is_polar": false, "nearest_neighbours_Å": {"Cu–Au": 2.64, "Ba–Cu": 3.37}, "neighbours": {"Ba": "6 Cu at 3.37 Å, 12 Au at 3.56 Å and 2 Ba at 4.07 Å", "Cu": "6 Au at 2.64 Å, 3 Ba at 3.37 Å and 3 Cu at 3.37 Å", "Au": "4 Cu at 2.64 Å, 4 Au at 2.92 Å and 4 Ba at 3.56 Å"}, "lowest_mixture_of_other_formulas": [{"formula": "BaAu2", "space_group": "P6/mmm", "share_of_atoms": 0.444, "formation_energy_eV_per_atom": -0.816, "structure_is_from": "the Materials Project"}, {"formula": "Cu3Au", "space_group": "Pm-3m", "share_of_atoms": 0.444, "formation_energy_eV_per_atom": -0.041, "structure_is_from": "the Materials Project"}, {"formula": "BaAu5", "space_group": "P6/mmm", "share_of_atoms": 0.111, "formation_energy_eV_per_atom": -0.486, "structure_is_from": "the Materials Project"}], "energy_above_that_mixture_meV_per_atom": 75}, "notes_on_the_results": {"notes": ["No lower state came from starting with parallel spins."]}, "run_times": {"relaxation_and_ground_state": ["The learned potential PET-MAD, first guess at the structure, which DFT may not use (6 atoms): 6 s on 4 vCPUs (AMD EPYC).", "Our DFT code, r²SCAN single point, 5 runs (6 atoms): from 8 s (324 k-points, light settings) to 20 s (972 k-points) on 4 vCPUs (AMD EPYC), summing to 64 s.", "Our DFT code, r²SCAN relaxation (6 atoms, 441 k-points, 5 steps): 17 s on 4 vCPUs (AMD EPYC).", "Our DFT code, r²SCAN relaxation (6 atoms, 972 k-points, 5 steps): 10 s on 16 vCPUs (AMD EPYC).", "Our DFT code, r²SCAN single point with band energies (6 atoms, 490 k-points, bands at 164 k-points): 21 s on 4 vCPUs (AMD EPYC).", "Our DFT code, r²SCAN single point with density of states (6 atoms, 175 k-points, 1,400-point k-mesh for the density of states): 11 s on 4 vCPUs (AMD EPYC).", "Our DFT code, r²SCAN+SOC single point with density of states (6 atoms, 175 k-points, 1,400-point k-mesh for the density of states): 15 s on 16 vCPUs (AMD EPYC).", "Together these used 15 vCPU-minutes."]}}